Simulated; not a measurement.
{"material": "amorphous SiO₂/largely crystalline HfO₂ with an oxide layer of 75% Dy and 25% La", "family": "dipole layers between amorphous silica and largely crystalline hafnia", "design": {"dopant": "La", "codopant": "Dy", "share": 75}, "added_cations_1e14_per_cm2": {"Dy": 5.44, "La": 1.81}, "method": "Learned potentials made this structure. NEP89 quenched the two films, and PET-MAD relaxed them, and then, with every mass set to 25 u, melted the middle of the stack at 5000 K, held it at 3200 K for 4.5 ps, cooled it to 1400 K in 9 ps and then to 100 K, and relaxed it. r²SCAN in our DFT code at 500 eV (PAW, Γ point, dipole correction) then relaxed it for up to 12 steps, towards 0.12 eV/Å. Atoms tagged 0 stayed where the potentials put them, and those tagged 2 moved as one body. The undoped stacks' and crystalline oxides' values were calculated beforehand in our DFT code, with the same PAW files. A threshold shift is the vacuum step of a blank, which is the same stack with a layer of HfO₂, less this stack's. The learned potential is poor for open 4f shells, so it melted Y in place of Dy, and only the DFT relaxation tells the two apart. There Dy is trivalent, with its 4f electrons held in the core, so their levels are left out of the gap.", "check_against_measurements": "This method missed its check: for six elements, differences between mean shifts were 0.32 V off, where 0.25 was allowed and predicting no change gives 0.44. That supports a large change's direction, and not its size. The other quantities are unchecked. Measured with Dy alone, in other stacks: about −0.25 V from a 1 nm cap, of which an unknown share reached the interface (Van Elshocht et al., Journal of Vacuum Science and Technology B 27, 209, 2009).", "limits": "There is no silicon channel, gate metal or fixed charge, and the layer was put at the interface by hand. The potentials have no explicit long-range electrostatics. PET-MAD's energies favour large dipoles more than r²SCAN's do, so it probably exaggerates differences between layers. The slab's free faces can set its gap. The melt's height is fixed by an assumed volume for each oxide, which the added thickness mostly repeats.", "note": "This is one small glass. Its step scatters from glass to glass by 0.6 to 1.2 V, depending on the layer, so only the mean of many is a prediction. A state's shares are as our DFT code divides it among the atoms, and another division would give other shares.", "caution": "Some of these results are doubtful; see the notes after them.", "zero_of_the_shifts": "The blank only adds HfO₂ to HfO₂, which should shift nothing, yet its vacuum step lies 0.26 ± 0.05 V from that of the stack with no layer, for an unknown cause. So the zero of these shifts is unsure by about that much, and those from the blank were mostly more negative than the measured ones.", "threshold_shift_of_all_cells_V": {"mean": -0.403, "standard_error": 0.076, "cells": 128, "mean_from_the_stack_with_no_layer": -0.138}, "r2SCAN": {"vacuum_step_hafnia_less_silica_eV": 0.024, "slab_gap_eV": 3.836, "highest_filled_state_shares": {"O": 0.95, "Si": 0.0, "Hf": 0.05, "Dy": 0.0, "La": 0.0}, "lowest_empty_state_shares": {"O": 0.67, "Si": 0.14, "Hf": 0.02, "Dy": 0.13, "La": 0.05}, "threshold_shift_V": -2.41, "largest_force_left_eV_per_angstrom": 0.097, "dopants": {"Dy": {"effective_coordination_number": 4.48, "oxygen_bond_angstrom": 2.221, "share_of_its_oxygens_on_Si": 0.65, "share_of_its_oxygens_on_Hf": 0.35}, "La": {"effective_coordination_number": 4.42, "oxygen_bond_angstrom": 2.364, "share_of_its_oxygens_on_Si": 0.33, "share_of_its_oxygens_on_Hf": 0.67}}, "Si_O_Si_bridges": 41, "oxygens_on_one_Si": 14, "O_O_bonds": 0}, "structure_from_the_learned_potentials": {"cell_angstrom": [10.5, 10.5, 29.0], "elements": "O Si Si Si O O O Si O O O Si Si O Si O Si Si Si O Si O O Si O O O Si Si O O O O O Si O O Si O O Si O O O O Si O O Si O O O O Si O Si O O O Si Si O O Si O O O O O O O O Hf O O Hf O O O O Hf O O Hf Hf O Hf O O O Hf O Hf O O O O O Hf O Hf O O O Hf O O Hf O O Hf Hf O O Hf O O O O Hf Hf O O O O Hf O Hf O O Hf O O O Hf O O O Hf O Hf O O Hf O O Dy O Dy O O O Dy O La La O O Dy O Dy O Dy O", "tags": "11100011111001000110111001011001110001011000001100101011000001110010000121212211121221122211111221212111221211112122221122111122221211222222112111111111111111111111", "positions_angstrom": [[4.347, 2.973, 12.289], [3.461, 3.999, 11.391], [6.388, 7.365, 9.144], [1.159, 3.825, 5.941], [6.919, 7.622, 5.957], [6.469, 1.469, 6.178], [10.309, 4.156, 9.865], [0.336, 4.509, 11.374], [0.245, 8.752, 13.012], [8.258, 9.946, 10.876], [2.452, 10.187, 13.315], [8.874, 3.632, 6.266], [10.361, 4.846, 8.442], [4.306, 0.087, 17.958], [3.841, 4.795, 5.745], [1.033, 4.197, 7.528], [7.846, 0.888, 6.855], [8.286, 0.787, 9.999], [4.591, 9.774, 9.916], [4.77, 3.497, 5.346], [7.127, 6.189, 11.959], [9.844, 1.183, 9.744], [3.622, 7.838, 13.287], [8.081, 8.376, 6.84], [1.217, 0.791, 8.178], [7.381, 4.578, 12.112], [1.856, 8.238, 7.358], [8.47, 5.781, 16.36], [0.442, 0.078, 9.402], [8.982, 2.022, 6.56], [10.392, 9.069, 8.81], [3.767, 5.566, 11.762], [5.43, 8.4, 9.876], [5.848, 6.589, 12.929], [2.26, 1.358, 7.075], [3.602, 4.779, 7.344], [3.718, 9.927, 8.568], [8.248, 3.173, 12.163], [2.317, 4.683, 5.152], [7.743, 2.153, 10.901], [3.766, 9.365, 12.75], [7.567, 8.204, 8.4], [1.594, 2.268, 5.926], [10.159, 4.002, 5.315], [4.715, 6.122, 5.423], [6.066, 3.047, 6.229], [1.838, 3.861, 11.545], [5.451, 0.567, 10.251], [0.318, 7.854, 7.834], [0.245, 6.421, 8.608], [0.945, 10.095, 10.928], [8.157, 9.908, 6.299], [0.155, 0.901, 13.309], [4.162, 3.597, 8.286], [9.805, 3.563, 12.27], [4.219, 6.321, 13.098], [7.372, 3.883, 5.704], [3.384, 2.216, 7.887], [7.768, 0.681, 8.441], [3.17, 9.232, 7.192], [5.41, 7.195, 6.433], [3.959, 3.873, 9.846], [6.976, 6.416, 10.331], [0.918, 10.195, 12.626], [5.585, 6.609, 7.948], [2.811, 0.039, 6.298], [3.583, 9.484, 11.164], [9.612, 7.793, 6.713], [8.996, 4.578, 7.589], [4.389, 8.449, 6.501], [5.712, 3.369, 7.801], [8.062, 7.109, 15.436], [4.153, 0.053, 23.419], [4.917, 7.065, 18.386], [5.626, 0.054, 22.034], [3.141, 0.132, 19.759], [2.861, 8.81, 23.791], [8.146, 7.052, 21.84], [1.066, 8.991, 16.382], [4.32, 5.271, 20.032], [0.42, 1.943, 18.426], [8.149, 3.553, 21.841], [6.987, 8.631, 19.895], [4.154, 3.553, 23.422], [6.738, 5.306, 22.326], [4.247, 8.905, 19.879], [0.528, 5.297, 18.388], [5.621, 7.054, 22.032], [0.054, 1.803, 23.842], [0.054, 8.804, 23.844], [5.67, 1.848, 18.272], [9.472, 8.935, 20.012], [8.414, 3.567, 19.713], [6.979, 1.771, 20.183], [1.767, 5.358, 20.152], [2.9, 0.054, 21.833], [5.301, 8.802, 23.847], [2.324, 6.601, 17.937], [9.406, 3.553, 23.422], [5.49, 5.42, 16.539], [1.487, 5.308, 22.32], [1.716, 1.85, 20.178], [1.746, 8.78, 20.084], [4.5, 3.59, 18.194], [1.491, 1.805, 22.319], [0.37, 7.057, 22.029], [5.3, 8.559, 16.214], [6.741, 1.803, 22.327], [1.783, 0.233, 18.256], [9.508, 1.84, 19.932], [5.605, 9.025, 18.339], [8.55, 7.031, 19.722], [5.626, 3.554, 22.035], [7.07, 5.35, 20.202], [1.49, 8.806, 22.317], [0.375, 0.055, 22.028], [0.052, 5.305, 23.844], [5.299, 5.305, 23.848], [7.992, 4.42, 15.648], [3.13, 3.565, 19.714], [9.403, 7.054, 23.422], [8.152, 0.047, 21.841], [4.278, 1.787, 19.882], [9.705, 0.138, 18.119], [9.771, 3.614, 18.102], [8.306, 0.125, 19.678], [2.898, 3.556, 21.838], [9.408, 0.051, 23.421], [8.112, 5.306, 23.795], [8.114, 1.806, 23.796], [0.434, 9.057, 18.539], [2.858, 5.31, 23.791], [5.166, 10.018, 13.268], [9.62, 5.281, 19.95], [6.739, 8.804, 22.325], [2.894, 7.063, 21.836], [0.373, 3.556, 22.029], [2.862, 1.807, 23.79], [4.15, 7.056, 23.42], [5.302, 1.803, 23.848], [3.254, 6.984, 19.735], [5.47, 1.921, 16.221], [8.112, 8.803, 23.798], [5.82, 5.145, 18.539], [8.599, 9.769, 14.951], [8.181, 7.26, 12.519], [5.812, 1.385, 12.13], [0.628, 1.582, 16.266], [10.089, 8.029, 15.141], [10.198, 7.217, 18.45], [0.163, 6.078, 11.596], [6.926, 0.112, 18.149], [3.908, 6.774, 16.364], [7.8, 6.158, 17.864], [2.518, 0.348, 16.124], [5.884, 3.764, 15.106], [1.779, 3.569, 18.196], [3.917, 5.548, 14.447], [9.386, 1.296, 14.966], [7.022, 3.447, 18.25], [9.685, 8.052, 11.22], [7.66, 2.309, 13.425], [6.773, 8.611, 14.609], [10.122, 5.916, 16.34]]}, "structure_after_r2SCAN": {"cell_angstrom": [10.5, 10.5, 29.0], "elements": "O Si Si Si O O O Si O O O Si Si O Si O Si Si Si O Si O O Si O O O Si Si O O O O O Si O O Si O O Si O O O O Si O O Si O O O O Si O Si O O O Si Si O O Si O O O O O O O O Hf O O Hf O O O O Hf O O Hf Hf O Hf O O O Hf O Hf O O O O O Hf O Hf O O O Hf O O Hf O O Hf Hf O O Hf O O O O Hf Hf O O O O Hf O Hf O O Hf O O O Hf O O O Hf O Hf O O Hf O O Dy O Dy O O O Dy O La La O O Dy O Dy O Dy O", "tags": "11100011111001000110111001011001110001011000001100101011000001110010000121212211121221122211111221212111221211112122221122111122221211222222112111111111111111111111", "positions_angstrom": [[4.309, 3.239, 12.306], [3.37, 4.144, 11.332], [6.374, 7.375, 9.13], [1.159, 3.825, 5.941], [6.919, 7.622, 5.957], [6.469, 1.469, 6.178], [10.286, 4.155, 9.854], [0.267, 4.527, 11.375], [0.204, 8.765, 12.838], [8.291, 9.964, 10.832], [2.368, 10.301, 13.18], [8.874, 3.632, 6.266], [10.361, 4.846, 8.442], [4.014, 0.434, 17.475], [3.841, 4.795, 5.745], [1.033, 4.197, 7.528], [7.846, 0.888, 6.855], [8.285, 0.822, 9.993], [4.573, 9.785, 9.919], [4.77, 3.497, 5.346], [7.028, 6.16, 11.852], [9.827, 1.237, 9.692], [3.612, 7.962, 13.269], [8.081, 8.376, 6.84], [1.217, 0.791, 8.178], [7.319, 4.566, 12.048], [1.856, 8.238, 7.358], [8.245, 5.886, 15.888], [0.412, 0.109, 9.383], [8.982, 2.022, 6.56], [10.392, 9.069, 8.81], [3.573, 5.773, 11.476], [5.491, 8.459, 9.883], [5.692, 6.516, 12.759], [2.26, 1.358, 7.075], [3.602, 4.779, 7.344], [3.718, 9.927, 8.568], [8.203, 3.178, 12.148], [2.317, 4.683, 5.152], [7.712, 2.174, 10.856], [3.672, 9.472, 12.644], [7.567, 8.204, 8.4], [1.594, 2.268, 5.926], [10.159, 4.002, 5.315], [4.715, 6.122, 5.423], [6.066, 3.047, 6.229], [1.778, 3.902, 11.532], [5.341, 0.625, 10.276], [0.318, 7.854, 7.834], [0.245, 6.421, 8.608], [0.952, 10.191, 10.87], [8.157, 9.908, 6.299], [0.013, 0.912, 13.234], [4.162, 3.597, 8.286], [9.751, 3.569, 12.253], [4.04, 6.413, 12.869], [7.372, 3.883, 5.704], [3.384, 2.216, 7.887], [7.768, 0.681, 8.441], [3.17, 9.232, 7.192], [5.41, 7.195, 6.433], [3.921, 3.865, 9.829], [6.883, 6.307, 10.223], [0.809, 10.252, 12.543], [5.585, 6.609, 7.948], [2.811, 0.039, 6.298], [3.495, 9.373, 11.064], [9.612, 7.793, 6.713], [8.996, 4.578, 7.589], [4.389, 8.449, 6.501], [5.712, 3.369, 7.801], [7.861, 7.211, 15.005], [3.854, 0.464, 22.839], [4.605, 7.446, 17.851], [5.326, 0.465, 21.454], [2.844, 0.492, 19.222], [2.561, 9.221, 23.211], [7.846, 7.463, 21.259], [0.823, 9.404, 15.891], [4.042, 5.67, 19.487], [0.195, 2.394, 17.892], [7.849, 3.964, 21.26], [6.727, 8.997, 19.288], [3.854, 3.964, 22.841], [6.438, 5.717, 21.745], [3.979, 9.285, 19.375], [0.256, 5.714, 17.839], [5.321, 7.465, 21.451], [-0.245, 2.214, 23.262], [-0.246, 9.215, 23.264], [5.324, 2.215, 17.786], [9.199, 9.401, 19.358], [8.114, 3.99, 19.131], [6.667, 2.169, 19.599], [1.497, 5.783, 19.593], [2.6, 0.465, 21.253], [5.002, 9.213, 23.267], [2.037, 6.999, 17.363], [9.106, 3.964, 22.842], [5.32, 5.905, 15.994], [1.187, 5.718, 21.74], [1.435, 2.291, 19.619], [1.458, 9.168, 19.474], [4.216, 4.01, 17.602], [1.191, 2.216, 21.738], [0.07, 7.467, 21.449], [5.111, 8.898, 15.767], [6.441, 2.214, 21.747], [1.496, 0.662, 17.741], [9.207, 2.223, 19.346], [5.325, 9.395, 17.813], [8.295, 7.443, 19.138], [5.326, 3.965, 21.454], [6.787, 5.736, 19.637], [1.19, 9.217, 21.737], [0.075, 0.466, 21.448], [-0.248, 5.716, 23.264], [4.999, 5.716, 23.267], [7.742, 4.55, 15.177], [2.851, 3.998, 19.162], [9.104, 7.465, 22.841], [7.852, 0.458, 21.261], [3.972, 2.196, 19.328], [9.385, 0.628, 17.36], [9.482, 4.025, 17.59], [8.023, 0.562, 19.069], [2.598, 3.967, 21.257], [9.108, 0.462, 22.84], [7.812, 5.717, 23.215], [7.815, 2.217, 23.216], [0.168, 9.518, 17.902], [2.558, 5.72, 23.21], [5.049, 10.195, 13.068], [9.366, 5.732, 19.406], [6.439, 9.215, 21.744], [2.594, 7.474, 21.255], [0.073, 3.967, 21.449], [2.562, 2.217, 23.21], [3.851, 7.466, 22.84], [5.002, 2.214, 23.267], [2.962, 7.39, 19.182], [4.778, 2.161, 15.695], [7.812, 9.214, 23.217], [5.537, 5.546, 17.994], [8.415, 9.804, 14.661], [8.025, 7.324, 12.306], [5.715, 1.573, 12.104], [0.547, 2.107, 15.818], [9.918, 8.131, 14.892], [9.863, 7.676, 17.725], [0.07, 6.092, 11.572], [6.622, 0.528, 17.564], [3.638, 7.174, 15.828], [7.6, 6.34, 17.377], [2.486, 0.968, 15.624], [5.545, 4.055, 14.778], [1.505, 4.023, 17.653], [3.541, 5.599, 14.126], [9.219, 1.294, 14.962], [6.694, 3.783, 17.654], [9.628, 8.049, 11.102], [7.564, 2.291, 13.355], [6.641, 8.727, 14.23], [9.908, 6.023, 15.847]]}, "notes_on_the_results": {"known_limit": "Where our DFT code holds a lanthanide's 4f shell in the core, it uses pslibrary's PAW files with an added f projector. That projector was set by agreement with VASP, so a repeat in VASP isn't wholly independent. "}, "run_times": ["melt and quench of 2 cells with the learned potential PET-MAD, 64 runs (164 atoms): 2,496 to 7,906 s each on 4 vCPUs (AMD EPYC, Intel Xeon).", "r²SCAN relaxation in our DFT code, 128 runs (164 atoms): 144 to 1,318 s each on 16 vCPUs (AMD EPYC, Intel Xeon).", "HSE06 single point in our DFT code, 4 runs (164 atoms): 440 to 667 s each on 16 vCPUs (AMD EPYC)."]}